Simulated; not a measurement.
{"material": "P-6m2 WC(10-10) on Fm-3m NbN(100)", "family": "joints between two conductors", "design": {"substrate": "NbN", "film": "WC", "fit": 1}, "method": "One abrupt interface between two stoichiometric slabs in vacuum, at 0 K, with the film strained to the substrate. Each crystal was relaxed beforehand in r²SCAN+rVV10 in VASP. The learned potential PET-MAD ranked its faces and endings, and with D3 chose the arrangement, and but for a ferromagnet set the film's thinning and inner displacements and each slab's far face, which DFT holds as they are. r²SCAN+rVV10 in our DFT code (PAW, 480 eV, dipole correction) relaxed up to 6 Å on each side of the interface, and the same atoms of each slab alone, for up to three pairs of endings. The values are those of the pair with the highest work of separation less what its two cuts cost in the potential.", "check_against_measurements": {"summary": "The works were compared with published values for 30 pairs. The 6 pairs of solid elements, whose values rest on estimated surface energies, were 0.27 J/m² off (root mean square), but the 24 of a metal on a carbide, nitride or boride, mostly measured as liquid drops and then raised by 28% (the median by which the solid metals' calculated surface energies exceed their liquids' measured surface tensions), were 1.3 J/m² too high on average, and their differences hardly beat predicting none (1.15 against 1.26 J/m²). The work functions of 41 faces, nearly all of elements, were 0.31 eV off, and 0.11 eV too low on average. Works between other compounds, and the distance, are unchecked. About a fifth of the library was added after this comparison: most of its magnets, ordered alloys and semimetals, every crystal of over 24 atoms, and those with Pr, Nd or a noble gas.", "properties": {"work of separation": {"bar": "missed, with an error in a change of 1.18 J/m², against a bar of 0.45 and 1.44 for predicting no change", "least_change_taken_as_resolved": "1.45 J/m²"}, "contact potential": {"bar": "missed, with an error in a change of 0.41 eV, against a bar of 0.30 and 0.82 for predicting no change", "least_change_taken_as_resolved": "0.45 eV"}}}, "warnings": ["Nothing tests whether the two crystals would react, or whether this interface could be grown. Other faces, endings or oxygen contents can give very different values."], "substrate": {"formula": "NbN", "space_group": "Fm-3m", "lattice_lengths_A": [4.404, 4.404, 4.404], "face": "(100)", "cells_in_the_ending": 1, "outer_planes_before_relaxing": "NbN, NbN at 2.2 Å", "bare_work_function_eV": 3.12}, "film": {"formula": "WC", "space_group": "P-6m2", "lattice_lengths_A": [2.905, 2.905, 2.833], "face": "(10-10)", "cells_in_the_ending": 1, "outer_planes_before_relaxing": "C, W at 0.8 Å, C at 2.5 Å", "bare_work_function_eV": 5.59}, "fit": "5 cells of WC(10-10) on 4 of NbN(100), with [2-423] along [011], in 38.8 Å² and 98 atoms; the film is strained by −1.7% and −4.1% in the plane and +1.7% along its normal", "values": {"work_of_separation_J_per_m2": 3.74, "shortest_distance_across_A": 2.01, "contact_potential_eV": 2.47}, "standard_errors": {}, "definitions": {"work_of_separation_J_per_m2": "The energy to part the interface into two relaxed slabs, with the film still strained.", "shortest_distance_across_A": "The shortest distance between an atom of the substrate and one of the film.", "contact_potential_eV": "The film's work function less the substrate's, on the bare faces that join."}, "search": ["the learned potential PET-MAD, with D3's dispersion, relaxed 32 placings, and has a work of separation of 3.47 J/m² for this one", "NbN ends, before relaxing and in one cell of its face, in NbN, NbN at 2.2 Å", "WC ends, before relaxing and in one cell of its face, in C, W at 0.8 Å, C at 2.5 Å"], "other_endings": [], "bonding": "shortest distance across 2.01 Å (C–Nb, the film's atom first); contacts within 1.17 times their covalent radii and 0.7 Å of both atoms' shortest: C–Nb 18.0 per nm² at 2.01–2.58 Å, W–Nb 5.2 per nm² at 2.77–2.89 Å", "structure": {"cell_A": [[6.229, 0.0, 0.0], [0.0, 6.229, 0.0], [0.0, 0.0, 38.4]], "symbols": "Nb N Nb N Nb N Nb N Nb N Nb N Nb N Nb N Nb N Nb N Nb N Nb N Nb N Nb N Nb N Nb N Nb N Nb N Nb N Nb N Nb N Nb N Nb N Nb N W C W C W C W C W C W C W C W C W C W C W C W C W C W C W C W C W C W C W C W C W C W C W C W C W C", "substrate_atoms": 48, "positions_from_the_learned_potential_A": [[1.56, 1.56, 7.28], [0.01, 0.0, 7.0], [0.0, 0.0, 9.2], [1.56, 1.56, 9.39], [1.56, 1.56, 11.55], [0.0, -0.0, 11.55], [6.14, 0.12, 13.8], [1.68, 1.47, 13.66], [1.5, 1.63, 15.89], [0.06, 6.18, 16.02], [0.07, 6.15, 18.49], [1.49, 1.59, 17.96], [1.56, 4.67, 7.28], [0.01, 3.12, 7.0], [0.0, 3.12, 9.2], [1.56, 4.67, 9.39], [1.56, 4.67, 11.55], [0.0, 3.11, 11.55], [0.11, 3.03, 13.81], [1.46, 4.8, 13.66], [1.63, 4.62, 15.88], [6.18, 3.18, 16.05], [6.17, 3.29, 18.53], [1.64, 4.65, 17.96], [4.68, 1.56, 7.28], [3.12, 0.0, 7.0], [3.12, 0.0, 9.2], [4.67, 1.56, 9.39], [4.67, 1.56, 11.55], [3.11, -0.0, 11.55], [3.23, 6.14, 13.8], [4.57, 1.69, 13.67], [4.73, 1.51, 15.89], [3.07, 0.06, 16.01], [3.06, 0.09, 18.48], [4.69, 1.52, 17.99], [4.68, 4.67, 7.28], [3.12, 3.12, 7.0], [3.12, 3.12, 9.2], [4.67, 4.67, 9.39], [4.67, 4.67, 11.55], [3.11, 3.11, 11.55], [3.03, 3.24, 13.81], [4.8, 4.58, 13.67], [4.62, 4.74, 15.89], [3.17, 3.07, 16.05], [3.18, 2.97, 18.54], [4.65, 4.74, 17.99], [2.8, 3.77, 31.4], [0.93, 4.39, 30.61], [1.56, 3.15, 28.91], [2.18, 5.02, 28.03], [2.8, 3.77, 26.34], [0.94, 4.39, 25.47], [1.56, 3.15, 23.78], [2.17, 5.02, 22.9], [2.81, 3.78, 21.24], [0.88, 4.38, 20.4], [0.31, 2.52, 31.4], [4.67, 3.15, 30.61], [5.29, 1.9, 28.91], [5.92, 3.77, 28.03], [0.31, 2.53, 26.34], [4.67, 3.15, 25.47], [5.3, 1.9, 23.78], [5.92, 3.76, 22.91], [0.31, 2.52, 21.24], [4.67, 3.14, 20.32], [4.04, 1.28, 31.4], [2.17, 1.9, 30.61], [2.8, 0.66, 28.91], [3.42, 2.52, 28.03], [4.05, 1.28, 26.34], [2.18, 1.9, 25.47], [2.81, 0.66, 23.78], [3.43, 2.53, 22.91], [4.05, 1.28, 21.23], [2.23, 1.92, 20.41], [1.55, 0.03, 31.4], [5.91, 0.65, 30.61], [0.31, 5.64, 28.91], [0.93, 1.28, 28.03], [1.56, 0.03, 26.34], [5.92, 0.66, 25.47], [0.31, 5.64, 23.78], [0.94, 1.27, 22.9], [1.56, 0.03, 21.18], [5.93, 0.66, 20.41], [5.29, 5.02, 31.4], [3.42, 5.64, 30.61], [4.05, 4.39, 28.91], [4.67, 0.03, 28.03], [5.29, 5.02, 26.34], [3.43, 5.64, 25.47], [4.05, 4.39, 23.78], [4.67, 0.03, 22.91], [5.3, 5.02, 21.23], [3.43, 5.63, 20.41]], "relaxed_positions_A": [[1.56, 1.56, 7.28], [0.01, 0.0, 7.0], [0.0, 0.0, 9.2], [1.56, 1.56, 9.39], [1.56, 1.56, 11.55], [0.0, 0.0, 11.55], [6.22, 0.19, 13.72], [1.73, 1.55, 13.67], [1.51, 1.61, 15.86], [0.01, 6.21, 15.96], [0.09, 6.25, 18.51], [1.51, 1.55, 17.94], [1.56, 4.67, 7.28], [0.01, 3.12, 7.0], [0.0, 3.12, 9.2], [1.56, 4.67, 9.39], [1.56, 4.67, 11.55], [0.0, 3.11, 11.55], [0.0, 2.95, 13.79], [1.38, 4.68, 13.65], [1.6, 4.6, 15.83], [6.2, 3.15, 16.06], [6.15, 3.3, 18.53], [1.6, 4.64, 17.92], [4.68, 1.56, 7.28], [3.12, 0.0, 7.0], [3.12, 0.0, 9.2], [4.67, 1.56, 9.39], [4.67, 1.56, 11.55], [3.11, 0.0, 11.55], [3.12, 6.03, 13.72], [4.49, 1.57, 13.67], [4.74, 1.57, 15.85], [3.1, 0.01, 15.94], [3.06, -0.04, 18.45], [4.68, 1.52, 17.98], [4.68, 4.67, 7.28], [3.12, 3.12, 7.0], [3.12, 3.12, 9.2], [4.67, 4.67, 9.39], [4.67, 4.67, 11.55], [3.11, 3.11, 11.55], [3.11, 3.27, 13.8], [4.85, 4.66, 13.67], [4.61, 4.66, 15.84], [3.14, 3.07, 16.07], [3.17, 2.98, 18.53], [4.67, 4.74, 17.96], [2.75, 3.94, 31.38], [0.88, 4.57, 30.59], [1.51, 3.32, 28.89], [2.13, 5.19, 28.02], [2.76, 3.95, 26.32], [0.89, 4.57, 25.46], [1.51, 3.32, 23.76], [2.13, 5.2, 22.89], [2.76, 3.96, 21.21], [0.78, 4.58, 20.36], [0.26, 2.7, 31.38], [4.62, 3.32, 30.59], [5.25, 2.08, 28.89], [5.87, 3.95, 28.02], [0.27, 2.7, 26.32], [4.63, 3.32, 25.46], [5.25, 2.08, 23.77], [5.87, 3.94, 22.9], [0.27, 2.68, 21.21], [4.61, 3.28, 20.29], [4.0, 1.45, 31.38], [2.13, 2.07, 30.59], [2.76, 0.83, 28.89], [3.38, 2.7, 28.02], [4.0, 1.46, 26.32], [2.14, 2.08, 25.46], [2.76, 0.83, 23.77], [3.38, 2.7, 22.9], [4.0, 1.46, 21.22], [2.19, 2.12, 20.41], [1.51, 0.21, 31.38], [5.87, 0.83, 30.59], [0.26, 5.82, 28.89], [0.89, 1.45, 28.02], [1.51, 0.21, 26.32], [5.87, 0.83, 25.46], [0.27, 5.81, 23.77], [0.9, 1.45, 22.9], [1.52, 0.2, 21.18], [5.89, 0.79, 20.42], [5.25, 5.19, 31.38], [3.38, 5.81, 30.59], [4.0, 4.57, 28.89], [4.62, 0.21, 28.02], [5.25, 5.19, 26.32], [3.38, 5.81, 25.46], [4.0, 4.57, 23.77], [4.63, 0.21, 22.9], [5.24, 5.18, 21.23], [3.4, 5.83, 20.41]], "largest_force_eV_per_A": 0.076}, "run_times": ["structure search with the learned potential PET-MAD and D3 (98 atoms): 98 s on 16 vCPUs (AMD EPYC).", "r²SCAN+rVV10 relaxation of a slab in our DFT code, 5 runs (48 to 98 atoms): 55 to 783 s each on 16 vCPUs (AMD EPYC).", "r²SCAN+rVV10 single point of a slab in our DFT code, 3 runs (48 to 98 atoms): 41 to 152 s each on 16 vCPUs (AMD EPYC, Intel Xeon)."]}